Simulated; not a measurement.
{"formula": "CoIr2Te6", "space_group": "C2/m", "property": "band gap", "method": {"name": "HSE06, without phonons or spin–orbit coupling", "program": "dft", "known_error": "In our tests HSE06 left no gap in two magnets that are measured to have one of about 1 eV or more."}, "notes": ["The calculation keeps the crystal's symmetry, so it could miss a gap that needs orbitals or charges to order, or atoms to pair.", "The remaining notes are on the crystal's structure and ground state.", "r²SCAN can give a metal moments that are too large, or that the real one lacks, and can choose the wrong order."], "caution": "The crystal's structure or ground state is in some doubt; see the notes after the results.", "values": {"band_gap_eV": 0.0}, "structure": {"cell": {"a": 19.839, "b": 3.99, "c": 5.371, "beta": 90.3}, "sites": [["Co", "2a", 0, 0, 0], ["Ir", "4i", 0.3416, 0, 0.5115], ["Te", "4i", 0.1173, 0, 0.2055], ["Te", "4i", 0.2177, 0, 0.738], ["Te", "4i", 0.4574, 0, 0.2779]], "relaxed_in": "r²SCAN", "starting_structure": "a calculated one, made by putting other elements into a structure from the Materials Project or the Crystallography Open Database and relaxing it with the learned potential PET-OMat"}, "ground_state": {"method": "r²SCAN", "program": "dft", "energy_above_hull_meV_per_atom": 12, "band_gap_eV": 0.0, "band_gap_with_spin_orbit_eV": 0.0, "magnetic_order": "ferromagnetic", "kind_of_order_is_decided_in_this_method": false}, "notes_on_the_results": {"notes": ["Neither spin has a gap at the Fermi level in HSE06.", "The remaining notes are on the crystal's structure and ground state.", "The magnetic order is undecided, since the lowest states are too close to rank with confidence."]}, "run_times": {"this_property": ["HSE06 single point with band energies, 2 runs (9 atoms, 100 k-points, bands at 12 k-points, spin-polarised): 98 s to 1.8 min each on 16 vCPUs (AMD EPYC).", "PBEsol+U single point, 2 runs (9 atoms, 15 k-points, spin-polarised): 8 s each on 4 vCPUs (AMD EPYC).", "PBEsol+U search for the lowest filling of the orbitals (9 atoms, 15 k-points, spin-polarised, light settings): 15 s on 4 vCPUs (AMD EPYC).", "Together these used 57 vCPU-minutes."]}}